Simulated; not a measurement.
{"formula": "Ta2Ir2AlSb", "space_group": "I-42d", "property": "Mössbauer parameters", "of": {"nucleus": "193Ir"}, "method": {"name": "r²SCAN", "program": "dft", "known_error": "These runs use's own PAW data, which differ from the ground state's."}, "notes": ["Spin–orbit coupling is left out, which can move the gradients at and beside Ta, Ir and Sb. In our tests it moved some heavy elements' by next to nothing, and Bi's in Bi₂Se₃ by over half.", "Where the asymmetry is near 1, the signs and Vzz's axis say little.", "The remaining notes are on the crystal's structure and ground state.", "In an intermetallic compound, boride, carbide or silicide of a transition metal, the gap in r²SCAN can be too wide as well as too narrow."], "structure": {"cell": {"a": 6.105, "c": 12.215}, "sites": [["Ta", "8c", 0, 0, 0.245], ["Ir", "8d", 0.2427, 0.25, 0.125], ["Al", "4a", 0, 0, 0], ["Sb", "4b", 0, 0, 0.5]], "relaxed_in": "r²SCAN", "starting_structure": "a calculated one from the Open Quantum Materials Database"}, "values": {"sites": {"Ir": {"isomer_shift_mm_per_s": 1.58, "quadrupole_splitting_mm_per_s": -2.82, "Vzz_1e21_V_per_m2": -16.5, "asymmetry": 0.82, "Vzz_axis": "at 89° to its shortest bond (to Ta)"}}}, "ground_state": {"method": "r²SCAN", "program": "dft", "energy_above_hull_meV_per_atom": 0, "magnetic_order": "none"}, "notes_on_the_results": {"notes": ["The parameters are for atoms at rest. Velocities are for the γ ray of 73 keV. The splitting has the sign of eQVzz, for the ground level's tabulated quadrupole moment Q of +751 mb (Stone, IAEA, INDC(NDS)-0833, 2021).", "By Löwdin's projections in the DFT code, Ir's d orbitals hold 8.00 electrons, and dxy + dx²−y² − (dxz + dyz)/2 − dz² is −0.04, with z along the axis of Vzz. These counts move charge from anions to cations, so they compare only between sites with like neighbours, and to about 0.03 electron. A positive imbalance makes Vzz more positive, but uneven p orbitals, which aren't counted, often outweigh it.", "The isomer shift is against Ir metal, from the density at the nucleus by a straight line that is fitted to the measured shifts of 7 sites. So few sites make the known error itself unsure, and five of them are complex ions, which we calculated in salts of our own choice."]}, "run_times": {"this_property": ["r²SCAN single point with electric field gradients (12 atoms, 200 k-points): 52 s on 4 vCPUs (Intel Xeon).", "r²SCAN single point (12 atoms, 200 k-points): 28 s on 4 vCPUs (AMD EPYC).", "Together these used 5.3 vCPU-minutes."]}}